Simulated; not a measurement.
{"formula": "Sr2Cu4As3P", "space_group": "P-4m2", "property": "relaxed structure and formation energy", "method": {"name": "r²SCAN", "program": "dft", "known_error": "On compounds other than oxides and halides in our tests, it missed measured formation enthalpies by 0.06 eV per atom and volumes by 1.6% on average. Its competing phases and elements may have used any of our builds. Put on one zero, their energies agreed within 0.13 meV per atom in nine of ten, but about one magnetic run in fifty ended in another state."}, "notes": ["A learned potential took the relaxation's first steps, and DFT finished it. No distortion of lower symmetry was looked for, except any that an order of spins or orbitals brings, so the crystal may be unstable against one.", "The hull is built from a list of measured and predicted phases of these elements, in the same method. Most of those were relaxed by a learned potential and then loosely by DFT, which in a few left the potential's cell as it was.", "In our tests the cohesive energies of 22 transition metals missed by 0.4 eV per atom on average, and a compound carries its elements' errors in proportion.", "The states at the Fermi level are averaged over about 0.1 eV.", "A label such as Cu1 counts that element's sites, in the structure's order.", "Our list of phases has no other structure of this formula, so none was compared."], "structure": {"cell": {"a": 4.279, "c": 9.929}, "sites": [["Sr", "2g", 0, 0.5, 0.2501], ["Cu", "1a", 0, 0, 0], ["Cu", "1b", 0.5, 0.5, 0], ["Cu", "2g", 0, 0.5, 0.6171], ["As", "1c", 0.5, 0.5, 0.5], ["As", "2g", 0, 0.5, 0.8669], ["P", "1d", 0, 0, 0.5]], "relaxed_in": "r²SCAN", "before_relaxation": {"source": "a calculated one from the Alexandria database", "space_group": "P-4m2", "cell": {"a": 4.319, "c": 9.988}, "sites": [["Sr", "2g", 0, 0.5, 0.2517], ["Cu", "1a", 0, 0, 0], ["Cu", "1b", 0.5, 0.5, 0], ["Cu", "2g", 0, 0.5, 0.6179], ["As", "1c", 0.5, 0.5, 0.5], ["As", "2g", 0, 0.5, 0.8673], ["P", "1d", 0, 0, 0.5]]}}, "values": {"formation_energy_eV_per_atom": -0.605, "energy_above_hull_meV_per_atom": 18, "cohesive_energy_eV_per_atom": 3.72, "band_gap_eV": 0.0, "states_at_fermi_level_per_eV_per_atom": 0.35, "unenhanced_sommerfeld_coefficient_mJ_per_K2_per_mol_of_atoms": 0.81, "density_g_per_cm3": 6.26, "volume_Å3_per_atom": 18.18, "magnetic_order": "none", "dimensions_of_bonding": 3, "is_polar": false, "nearest_neighbours_Å": {"Cu–As": 2.44, "Cu–P": 2.44, "Sr–As": 3.24}, "neighbours": {"Sr": "6 As (4 at 3.24 and 2 at 3.28 Å), 2 P at 3.28 Å and 8 Cu (4 at 3.28 and 4 at 3.30 Å) [1 more As at 3.80 Å]", "Cu1 and Cu2": "4 As at 2.51 Å and 4 Cu at 3.03 Å [CuAs₄ tetrahedron, angles 106 to 117°]", "Cu3": "3 As (2 at 2.44 and 1 at 2.48 Å) and 2 P at 2.44 Å [distorted CuAs₃P₂ square pyramid]", "As1": "4 Cu at 2.44 Å and 4 Sr at 3.28 Å", "As2": "5 Cu (1 at 2.48 and 4 at 2.51 Å) and 4 Sr at 3.24 Å", "P": "4 Cu at 2.44 Å and 4 Sr at 3.28 Å"}, "lowest_mixture_of_other_formulas": [{"formula": "SrCu2As2", "space_group": "P4/nmm", "share_of_atoms": 0.727, "formation_energy_eV_per_atom": -0.609, "structure_is_by_analogy": true}, {"formula": "Sr2Cu3P4", "space_group": "Ibam", "share_of_atoms": 0.164, "formation_energy_eV_per_atom": -0.734, "structure_is_by_analogy": true}, {"formula": "SrCu5P3", "space_group": "Cmcm", "share_of_atoms": 0.082, "formation_energy_eV_per_atom": -0.421, "structure_is_from": "Alexandria"}, {"formula": "SrCuAs", "space_group": "P6_3/mmc", "share_of_atoms": 0.027, "formation_energy_eV_per_atom": -0.944, "structure_is_from": "the Materials Project"}], "energy_above_that_mixture_meV_per_atom": 18}, "notes_on_the_results": {"notes": ["Through its 6 As and 2 P, Sr shares faces with 4 Sr and 5 Cu, edges with 4 Sr and 4 Cu, and corners with 4 Sr and 12 Cu. Through their 4 As, Cu1 and Cu2 each share edges with 4 Sr and 4 Cu, and corners with 8 Sr and 8 Cu (Cu–As–Cu 117 to 122°). Through its 3 As and 2 P, Cu3 shares faces with 5 Sr, edges with 4 Cu, and corners with 4 Sr and 8 Cu (Cu–As/P–Cu 122 to 123°).", "The formation energy is relative to fcc Sr (ferromagnetic in r²SCAN, unlike the real metal; the moments lower that metal by about 8 meV per Sr atom), fcc Cu, black As (not its usual form) and black P (measured enthalpies usually start from red P or else from white P, which lies higher).", "No lower state came from starting with parallel spins."]}, "run_times": {"relaxation_and_ground_state": ["The learned potential PET-MAD, first guess at the structure, which DFT may not use (10 atoms): 11 s on 4 vCPUs (AMD EPYC).", "r²SCAN single point, 5 runs (10 atoms): from 16 s (192 k-points, light settings) to 31 s (486 k-points) on 4 vCPUs (AMD EPYC), summing to 1.8 min.", "r²SCAN relaxation, 2 runs (10 atoms, 5 steps): 15 s (216 k-points) and 23 s (486 k-points) on 16 vCPUs (AMD EPYC).", "r²SCAN single point with band energies (10 atoms, 256 k-points, bands at 126 k-points): 13 s on 16 vCPUs (AMD EPYC).", "Together these used 22 vCPU-minutes."]}}